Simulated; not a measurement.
{"material": "amorphous Zr₄₁Hf₃₇La₂₂ oxide", "nominal_atomic_percent": {"Hf": 12.8, "La": 7.61, "O": 65.4, "Zr": 14.19}, "how_its_cells_were_made": "The learned potential PET-MAD-S 1.6 cooled 6 melts of about 101 atoms (starting temperature 4200 to 4500 K) at 93 to 300 K/ps, with its pressure corrected to DFT's, to 45% of their starting temperature, and then to 300 K in a few ps. VASP, in r²SCAN+rVV10 without spin, then relaxed each glass's atoms and volume at 0 K. Springs kept the hot anions from pairing. So fast a quench leaves more disorder than a real glass has, and the composition may really crystallise or unmix.", "cells": 6, "density": {"method": "The volume that VASP's r²SCAN+rVV10 gave after the learned potential's quench.", "known_error": "It was 4% from the measured density (root mean square) in 45 oxide glasses and dense films.", "g_per_cm3": 7.02}, "thermal_conductivity": {"method": "Calculated by the harmonic theory of Allen and Feldman, in r²SCAN+rVV10 without spin, by our plane-wave PAW DFT code. That relaxed each cell's atoms again at its volume, to 0.003 eV/Å, and found its force constants by perturbation theory, at 500 eV and Γ. They were interpolated to 4×4×4 wavevectors, with the long-ranged forces of the Born charges. A mode's diffusivity sums its couplings to the others by the heat flux, and we gave that sum's delta function a Gaussian's standard deviation of 1 to 1.1 meV, which is four spacings of the lower half of the modes. The modes have Bose–Einstein statistics, and the structure is frozen at every temperature. Anharmonicity, the long free paths of sound waves, any electrons' heat and a film's interfaces are left out.", "known_error": "It usually reads low, and it failed its check on films. For about 55 bulk oxide glasses at room temperature, it gave a median 0.8 of the measured value, and 0.65 to 1.1 for eight in ten. About a quarter of those were measured as diffusivities, which we multiplied by our own heat capacities. For 19 oxide and nitride films the median was 0.8 too, but that range was 0.5 to 1.6, and it predicted the changes between one laboratory's films no better than assuming none. In–Zn and In–Ga–Zn oxides read 0.45 to 0.75, and no oxide of Hf or Zr could be checked. Other temperatures are nearly unchecked, and the cold values can be much lower still, as Si₃N₄'s was at 100 K.", "numerical_tests": "In tests on three to fourteen oxide cells each, other k-points, a higher cutoff or HSE06 moved the value at 300 K by under 2%. Twice the atoms moved Al₂O₃'s by 2%, and SiO₂'s by −1 ± 8%. VASP's force constants, with our own sum, agreed within 3% in two cells.", "cautions": ["Some of these results are doubtful; see the notes after them."], "at_300_k_w_per_m_k": 0.819, "its_standard_error_over_the_cells": 0.02, "by_cell_at_300_k_w_per_m_k": {"1": 0.819, "2": 0.885, "3": 0.833, "4": 0.788, "5": 0.785, "6": 0.805}, "thermal_diffusivity_at_300_k_mm2_per_s": 0.342, "by_temperature_w_per_m_k": {"100 K": 0.411, "150 K": 0.568, "200 K": 0.682, "250 K": 0.763, "300 K": 0.819, "400 K": 0.888, "500 K": 0.926, "600 K": 0.948}, "notes_on_the_results": {"cautions": ["In cells 3 and 4, some interpolated modes away from Γ are imaginary, and are left out."]}}, "minimum_thermal_conductivity": {"method": "Cahill and Pohl's formula, for comparison, with the speeds of sound from Voigt's averages of VASP's r²SCAN+rVV10 elastic constants. For those a learned potential proposed how the ions follow a strain.", "known_error": "For about 75 oxides and nitrides, the value at 300 K was a median 1.0 times the measured one, and 0.7 to 1.6 for eight in ten. Such cells' Young's moduli average about a fifth under the measured ones, so the speeds are probably a tenth low.", "longitudinal_and_transverse_speeds_km_per_s": [4.92, 2.55], "at_300_k_w_per_m_k": 0.89, "at_high_temperature_w_per_m_k": 0.98}, "thermodynamics": {"method": "Our harmonic sums over the same r²SCAN+rVV10 modes of our DFT code, at constant volume.", "known_error": "They weren't checked against measurements. They leave out anharmonicity, expansion, the glass transition and the configurational entropy.", "heat_capacity_j_per_g_k": {"100 K": 0.146, "150 K": 0.218, "200 K": 0.272, "250 K": 0.312, "300 K": 0.341, "400 K": 0.377, "500 K": 0.396, "600 K": 0.408}, "vibrational_entropy_at_300_k_j_per_k_and_mole_of_atoms": 21.0, "zero_point_energy_mev_per_atom": 64.1}, "vibrations": {"method": "Our sums over the same harmonic r²SCAN+rVV10 modes and Allen–Feldman diffusivities of our DFT code, with the cells pooled. A participation ratio is 1 where all atoms share a mode's energy equally.", "known_error": "They weren't checked against measurements. In four cells of various glasses, VASP's wavenumbers agreed within about 5 cm⁻¹ (root mean square). So small a cell describes the lowest band poorly, and overstates a localised mode's participation ratio.", "columns": ["per cent of the modes", "their mean diffusivity in mm²/s", "per cent of the conductivity at 300 K", "their mean participation ratio at Γ", "per cent of the infrared intensity at Γ, by the Born charges of every cell"], "by_wavenumber_per_cm": {"0 to 50": [1.9, 0.858, 6.2, 0.19, 0.2], "50 to 100": [8.2, 0.487, 14.7, 0.22, 0.9], "100 to 150": [10.3, 0.396, 14.9, 0.28, 2.3], "150 to 200": [9.4, 0.352, 11.8, 0.36, 4.7], "200 to 250": [8.7, 0.286, 8.5, 0.38, 6.8], "250 to 300": [8.1, 0.273, 7.2, 0.38, 11.1], "300 to 350": [7.6, 0.299, 7.0, 0.37, 17.7], "350 to 400": [7.4, 0.327, 7.0, 0.36, 16.0], "400 to 450": [7.3, 0.298, 5.9, 0.35, 12.8], "450 to 500": [7.0, 0.298, 5.2, 0.33, 8.0], "500 to 550": [6.4, 0.282, 4.1, 0.3, 7.8], "550 to 600": [5.4, 0.266, 3.0, 0.29, 4.9], "600 to 650": [3.1, 0.262, 1.5, 0.26, 2.4], "650 to 700": [3.6, 0.272, 1.6, 0.25, 1.7], "700 to 750": [3.1, 0.21, 1.0, 0.19, 1.3], "750 to 800": [1.6, 0.107, 0.2, 0.1, 0.8], "800 to 850": [0.7, 0.049, 0.0, 0.04, 0.7], "850 to 900": [0.1, 0.172, 0.0, null, 0.0]}}, "dielectric_response": {"method": "Perturbation theory in r²SCAN+rVV10 by our DFT code, on a shifted 2×2×2 mesh, with the ions' part from the harmonic modes at Γ. One soft mode can dominate that part in a cell, so these are medians over every cell.", "known_error": "These weren't themselves checked against measurements. In 356 oxide cells both constants were a median 2% above those of a method in VASP, whose static constant erred by about 25% against measured oxides. That one was 1.6 to 1.8 times too high for five of nine films with much La or Zr, and only 0.4 to 0.6 of the four highest measured constants, those of Nb₂O₅, SrTa₂O₆, LaLuO₃ and a bismuth borate.", "electronic_dielectric_constant": 4.39, "static_dielectric_constant": 21.8, "mean_born_charges_e": {"Hf": 4.9, "La": 4.32, "O": -2.54, "Zr": 4.97}}, "notes_on_the_results": {"remarks": ["1 of the 6 melts showed Bragg peaks at first, and ended amorphous only when cooled again, faster."]}, "run_times": ["r²SCAN+rVV10 relaxation, perturbation theory with a field and Allen–Feldman sums in our DFT code, 6 runs (96 to 104 atoms): 634 to 1,334 s each on 16 vCPUs (AMD EPYC)."]}